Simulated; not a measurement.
{"formula": "V5Ir4Pd", "space_group": "P4/mmm", "property": "electric field gradients and quadrupole couplings", "method": {"name": "r²SCAN", "program": "our DFT code", "known_error": "These runs use our DFT code's usual PAW data, as the ground state did."}, "notes": ["The gradients are for atoms at rest. Vzz is the tensor's principal value of largest size. A coupling is the size of eQVzz/h, for the isotope's tabulated quadrupole moment Q (Stone, IAEA, INDC(NDS)-0833, 2021). A site's number counts its element's sites in the structure's order.", "Spin–orbit coupling is left out, which can move the gradients at and beside Ir. In our tests it moved some heavy elements' by next to nothing, and Bi's in Bi₂Se₃ by over half.", "The gradients are those of the magnetic state, whose order, uneven filling of the orbitals or slight distortion can give a site a gradient or an asymmetry that the structure's symmetry forbids. Where it makes a site's atoms differ, the largest is given. An NQR line leaves out the hyperfine field of that order, which would split it.", "The remaining notes are on the crystal's structure and ground state.", "r²SCAN can give a metal moments that are too large, or that the real one lacks, and can choose the wrong order."], "caution": "Some of these results are doubtful; see the notes after them.", "values": {"sites": {"V1": {"Vzz_1e21_V_per_m2": 1.06, "asymmetry": 0.0, "isotope": "51V", "quadrupole_coupling_size_MHz": 1.33, "highest_NQR_line_MHz": 0.285}, "V2": {"Vzz_1e21_V_per_m2": 1.16, "asymmetry": 0.0, "isotope": "51V", "quadrupole_coupling_size_MHz": 1.46, "highest_NQR_line_MHz": 0.312}, "V3": {"Vzz_1e21_V_per_m2": 2.85, "asymmetry": 0.0, "isotope": "51V", "quadrupole_coupling_size_MHz": 3.58, "highest_NQR_line_MHz": 0.767}, "Ir1": {"Vzz_1e21_V_per_m2": 13.3, "asymmetry": 0.0, "Vzz_axis": "along c", "isotope": "191Ir", "quadrupole_coupling_size_MHz": 262, "highest_NQR_line_MHz": 131}, "Ir2": {"Vzz_1e21_V_per_m2": 10.5, "asymmetry": 0.0, "Vzz_axis": "along c", "isotope": "191Ir", "quadrupole_coupling_size_MHz": 207, "highest_NQR_line_MHz": 103}, "Pd": {"Vzz_1e21_V_per_m2": 2.06, "asymmetry": 0.0, "isotope": "105Pd", "quadrupole_coupling_size_MHz": 32.9, "highest_NQR_line_MHz": 9.88}}}, "structure": {"cell": {"a": 2.733, "c": 18.434}, "sites": [["V", "1a", 0, 0, 0], ["V", "2g", 0, 0, 0.1981], ["V", "2g", 0, 0, 0.3947], ["Ir", "2h", 0.5, 0.5, 0.0986], ["Ir", "2h", 0.5, 0.5, 0.2967], ["Pd", "1d", 0.5, 0.5, 0.5]], "relaxed_in": "r²SCAN", "starting_structure": "a calculated one from the Alexandria database"}, "ground_state": {"method": "r²SCAN", "program": "our DFT code", "energy_above_hull_meV_per_atom": 66, "magnetic_order": "antiferromagnetic"}, "notes_on_the_results": {"notes": ["By Löwdin's projections in our DFT code, Ir1's d orbitals hold 7.95 electrons, and dxy + dx²−y² − (dxz + dyz)/2 − dz² is −0.04, with z along the axis of Vzz; Ir2's d orbitals hold 7.93 electrons, and dxy + dx²−y² − (dxz + dyz)/2 − dz² is 0.00, with z along the axis of Vzz. These counts move charge from anions to cations, so they compare only between sites with like neighbours, and to about 0.03 electron. A positive imbalance makes Vzz more positive, but uneven p orbitals, which aren't counted, often outweigh it.", "The gradient at Pd is what is left of large parts that cancel. In our repeats of gradients over 0.3 × 10²¹ V/m² that passed our other checks, our DFT code's and VASP's sizes differed by over a quarter at 3 of 36 sites of Pd.", "The gradient at Ir1 and Ir2 is less sure than the known error says.", "At V1, V2, V3 and Pd, a coarser mesh of k-points may change the gradient by up to a quarter, or by 0.04 × 10²¹ V/m² where it is small."]}, "run_times": {"this_property": ["Our DFT code, r²SCAN single point with electric field gradients (20 atoms, 676 k-points, spin-polarised): 71 s on 16 vCPUs (AMD EPYC).", "Our DFT code, r²SCAN single point with electric field gradients on a coarser k-mesh as a check (20 atoms, 324 k-points, spin-polarised): 7.7 min on 4 vCPUs (Intel Xeon).", "Our DFT code, r²SCAN single point (20 atoms, 392 k-points, spin-polarised): 83 s on 16 vCPUs (Intel Xeon).", "Together these used 72 vCPU-minutes."]}}